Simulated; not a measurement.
{"formula": "Sr2ZnAsN", "space_group": "P2_1/m", "property": "relaxed structure and formation energy", "method": {"name": "r²SCAN", "program": "dft", "known_error": "On compounds other than oxides and halides in our tests, it missed measured formation enthalpies by 0.06 eV per atom and volumes by 1.6% on average. Its competing phases and elements may have used any of our builds. Put on one zero, their energies agreed within 0.13 meV per atom in nine of ten, but about one magnetic run in fifty ended in another state."}, "notes": ["A learned potential took the relaxation's first steps, and DFT finished it. No distortion of lower symmetry was looked for, except any that an order of spins or orbitals brings, so the crystal may be unstable against one.", "The hull is built from a list of measured and predicted phases of these elements, in the same method. Most of those were relaxed by a learned potential and then loosely by DFT, which in a few left the potential's cell as it was.", "A label such as Sr1 counts that element's sites, in the structure's order.", "The formation energy is relative to fcc Sr (ferromagnetic in r²SCAN, unlike the real metal; the moments lower that metal by about 8 meV per Sr atom), hcp Zn, black As (not its usual form) and N₂ molecules.", "Our list of phases has no other structure of this formula, so none was compared."], "structure": {"cell": {"a": 6.885, "b": 4.024, "c": 8.589, "beta": 108.11}, "sites": [["Sr", "2e", 0.1851, 0.25, 0.3767], ["Sr", "2e", 0.2015, 0.25, 0.9665], ["Zn", "2e", 0.5355, 0.25, 0.751], ["As", "2e", 0.6789, 0.25, 0.3008], ["N", "2e", 0.8265, 0.25, 0.8278]], "relaxed_in": "r²SCAN", "before_relaxation": {"source": "a calculated one from the Alexandria database", "space_group": "P2_1/m", "cell": {"a": 6.95, "b": 4.053, "c": 8.657, "beta": 108.12}, "sites": [["Sr", "2e", 0.1844, 0.25, 0.3766], ["Sr", "2e", 0.2008, 0.25, 0.9662], ["Zn", "2e", 0.5356, 0.25, 0.7506], ["As", "2e", 0.6816, 0.25, 0.3016], ["N", "2e", 0.828, 0.25, 0.8277]]}}, "values": {"formation_energy_eV_per_atom": -0.997, "energy_above_hull_meV_per_atom": 0, "cohesive_energy_eV_per_atom": 3.54, "band_gap_eV": 1.09, "gap_is_direct": false, "least_direct_gap_eV": 1.26, "density_g_per_cm3": 4.84, "volume_Å3_per_atom": 22.62, "magnetic_order": "none", "dimensions_of_bonding": 3, "is_polar": false, "nearest_neighbours_Å": {"Zn–N": 1.9, "Zn–As": 2.45, "Sr–N": 2.48}, "neighbours": {"Sr1": "2 N at 2.66 Å (98° apart), 2 Zn at 3.20 Å and 3 As (2 at 3.31 and 1 at 3.34 Å) [1 more As at 3.66 Å]", "Sr2": "3 N (1 at 2.48 and 2 at 2.72 Å), 2 Zn at 3.24 Å and 2 As at 3.34 Å [1 more As at 3.63 Å]", "Zn": "1 N at 1.90 Å and 2 As at 2.45 Å [ZnNAs₂ trigonal plane]", "As": "2 Zn at 2.45 Å (110° apart) and 5 Sr (2 at 3.31 and 3 at 3.34 Å)", "N": "1 Zn at 1.90 Å and 5 Sr (1 at 2.48, 2 at 2.66 and 2 at 2.72 Å)"}, "shortest_distances_of_other_pairs_Å": {"Sr–Sr": 3.56}, "lowest_mixture_of_other_formulas": [{"formula": "Sr2ZnAs2", "space_group": "Ibam", "share_of_atoms": 0.5, "formation_energy_eV_per_atom": -1.153, "structure_is_by_analogy": true}, {"formula": "Sr2ZnN2", "space_group": "I4/mmm", "share_of_atoms": 0.5, "formation_energy_eV_per_atom": -0.725, "structure_is_from": "the Materials Project"}], "energy_above_that_mixture_meV_per_atom": -58}, "notes_on_the_results": {"notes": ["Through its 3 As and 2 N, Sr1 shares edges with 8 Sr and 1 Zn, and corners with 4 Sr (Sr–N/As–Sr 151 to 174°) and 6 Zn. Through its 2 As and 3 N, Sr2 shares edges with 8 Sr and 1 Zn, and corners with 4 Sr (Sr–N/As–Sr 151 to 174°) and 5 Zn. Through its 2 As and 1 N, Zn shares edges with 2 Sr, and corners with 11 Sr and 2 Zn (Zn–As–Zn 110°).", "The relaxed crystal is itself among the listed phases, one from Alexandria.", "No moments survive from a start with parallel spins.", "The band gap is indirect, from Γ to a point near k = (0.33, 0.5, −0.25). The least direct gap lies at Γ. Here k is in the reciprocal axes of the conventional cell.", "At its size, the gap in r²SCAN is typically 20 to 40% too narrow, by our tests, and can be under half the real one."]}, "run_times": {"relaxation_and_ground_state": ["The learned potential PET-MAD, first guess at the structure, which DFT may not use (10 atoms): 13 s on 4 vCPUs (Intel Xeon).", "r²SCAN single point, 2 runs (10 atoms): 17 s (48 k-points, spin-polarised) and 22 s (168 k-points) on 4 vCPUs (AMD EPYC).", "r²SCAN relaxation (10 atoms, 48 k-points, 4 steps): 15 s on 4 vCPUs (AMD EPYC).", "r²SCAN single point with band energies (10 atoms, 48 k-points, bands at 97 k-points): 9 s on 16 vCPUs (AMD EPYC).", "r²SCAN single point with band energies, 2 runs (10 atoms, 48 k-points): 12 s (bands at 26 k-points) and 13 s (bands at 15 k-points) on 4 vCPUs (AMD EPYC).", "Together these used 8.5 vCPU-minutes."]}}